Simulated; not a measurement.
{"formula": "PdCuAl", "space_group": "Cmcm", "property": "relaxed structure and formation energy", "method": {"name": "r²SCAN", "program": "dft", "known_error": "On alloys and other crystals with few anions or none in our tests, it missed measured formation enthalpies by 0.05 eV per atom and volumes by 1.5% on average. Its competing phases and elements may have used any of our builds. Put on one zero, their energies agreed within 0.13 meV per atom in nine of ten, but about one magnetic run in fifty ended in another state."}, "notes": ["A learned potential took the relaxation's first steps, and DFT finished it. No distortion of lower symmetry was looked for, except any that an order of spins or orbitals brings, so the crystal may be unstable against one.", "The hull is built from a list of measured and predicted phases of these elements, in the same method. Most of those were relaxed by a learned potential and then loosely by DFT, which in a few left the potential's cell as it was.", "In our tests the cohesive energies of 22 transition metals missed by 0.4 eV per atom on average, and a compound carries its elements' errors in proportion.", "The states at the Fermi level are averaged over about 0.1 eV.", "The formation energy is relative to fcc Pd (ferromagnetic in r²SCAN, unlike the real metal; the moments lower that metal by about 10 meV per Pd atom), fcc Cu and fcc Al.", "Our list of phases has no other structure of this formula, so none was compared."], "structure": {"cell": {"a": 3.31, "b": 12.209, "c": 3.951}, "sites": [["Pd", "4c", 0, 0.0818, 0.25], ["Cu", "4c", 0, 0.7533, 0.25], ["Al", "4c", 0, 0.4079, 0.25]], "relaxed_in": "r²SCAN", "before_relaxation": {"source": "a calculated one from the Alexandria database", "space_group": "Cmcm", "cell": {"a": 3.38, "b": 12.344, "c": 3.948}, "sites": [["Pd", "4c", 0, 0.0816, 0.25], ["Cu", "4c", 0, 0.7533, 0.25], ["Al", "4c", 0, 0.4072, 0.25]]}}, "values": {"formation_energy_eV_per_atom": -0.576, "energy_above_hull_meV_per_atom": 42, "cohesive_energy_eV_per_atom": 4.44, "band_gap_eV": 0.0, "states_at_fermi_level_per_eV_per_atom": 0.22, "unenhanced_sommerfeld_coefficient_mJ_per_K2_per_mol_of_atoms": 0.52, "density_g_per_cm3": 8.19, "volume_Å3_per_atom": 13.31, "magnetic_order": "none", "dimensions_of_bonding": 3, "is_polar": false, "nearest_neighbours_Å": {"Cu–Al": 2.51, "Pd–Al": 2.58}, "neighbours": {"Pd": "6 Al (4 at 2.58 and 2 at 2.69 Å), 4 Cu (2 at 2.67 and 2 at 2.82 Å) and 2 Pd at 2.81 Å [cuboctahedron]", "Cu": "4 Al (2 at 2.51 and 2 at 2.79 Å), 4 Cu at 2.58 Å and 4 Pd (2 at 2.67 and 2 at 2.82 Å) [cuboctahedron]", "Al": "4 Cu (2 at 2.51 and 2 at 2.79 Å), 6 Pd (4 at 2.58 and 2 at 2.69 Å) and 2 Al at 2.99 Å"}, "lowest_mixture_of_other_formulas": [{"formula": "PdAl", "space_group": "P2_13", "share_of_atoms": 0.667, "formation_energy_eV_per_atom": -0.926, "structure_is_from": "the Materials Project"}, {"formula": "Cu", "share_of_atoms": 0.333}], "energy_above_that_mixture_meV_per_atom": 42}, "notes_on_the_results": {"notes": ["The relaxed crystal is itself among the listed phases, one from Alexandria.", "No lower state came from starting with parallel spins."]}, "run_times": {"relaxation_and_ground_state": ["The learned potential PET-MAD, first guess at the structure, which DFT may not use (6 atoms): 11 s on 4 vCPUs (Intel Xeon).", "r²SCAN single point, 5 runs (6 atoms): from 8 s (450 k-points, light settings) to 16 s (1,050 k-points) on 4 vCPUs (AMD EPYC), summing to 53 s.", "r²SCAN relaxation (6 atoms, 450 k-points, 7 steps): 21 s on 4 vCPUs (AMD EPYC).", "r²SCAN relaxation (6 atoms, 1,050 k-points, 7 steps): 11 s on 16 vCPUs (AMD EPYC).", "r²SCAN single point with band energies (6 atoms, 576 k-points, bands at 462 k-points): 10 s on 16 vCPUs (AMD EPYC).", "Together these used 11 vCPU-minutes."]}}